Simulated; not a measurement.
{"formula": "Sc6Co2Pd", "space_group": "Immm", "property": "orbital make-up of the electronic states", "method": {"name": "r²SCAN, with Löwdin's projections of the states", "program": "our DFT code", "known_error": "In our tests on 61 crystals, our DFT code and VASP agreed within 0.05 eV on a centre and 1 point on a share nine times in ten, but another choice of orbitals often changes a share by 10 to 60% of itself, and typically moves a centre by 0.1 eV, or by 0.3 for an early metal's d and 0.7 for a metal's p."}, "notes": ["Our DFT code projects the states on free atoms' orbitals, made orthogonal by Löwdin's method, and our own script averages over energy, so counts and shares are approximate.", "A shell's centre is the mean energy of the middle 80% of its filled states, over all its element's atoms, and its marks are the means around their 10% and 90% points. Its count includes its share of the bonds, so a formally empty shell has one too.", "Energies are from the Fermi level, and states are counted down to −12 eV, or −17 for Sc 3d. A shell may have gaps between its marks, so its centre is a mean and needn't be a level. Weight in a distant band can pull a mark far out, and the centre too.", "Densities of states are of both spins, and are converged to about 5%, except beside narrow peaks and in dips. Those at the Fermi level are averaged over about 0.1 eV, so beside a steep edge they take in its tail.", "The rest of the states lies in shells that aren't named, such as most elements' outer s, or in no orbital, as between the atoms. Most metals' empty p shells aren't projected on, so their neighbours' counts and shares take in part of that weight.", "The d shell of Sc is wide enough to take in part of the neighbours' states, so its weight in the filled states and at the Fermi level can be too high.", "The remaining notes are on the crystal's structure and ground state.", "r²SCAN puts the magnetic metals Cr, Fe and Co too low in energy beside many of their compounds, so one that has been made can seem unstable, most of all where that element is among its competing phases."], "caution": "The crystal's structure or ground state is in some doubt; see the notes after the results.", "values": {"filled_shells": {"Sc 3d": {"electrons_per_atom": 1.9, "centre_eV": -1.49, "lower_mark_eV": -3.4, "upper_mark_eV": -0.2}, "Co 3d": {"electrons_per_atom": 8.0, "centre_eV": -1.8, "lower_mark_eV": -2.8, "upper_mark_eV": -0.8}, "Pd 4d": {"electrons_per_atom": 9.3, "centre_eV": -3.66, "lower_mark_eV": -4.1, "upper_mark_eV": -2.8}}, "states_at_the_fermi_level_per_eV_per_atom": 0.9, "mean_states_per_eV_per_atom_in_ranges_from_the_fermi_level": {"−1.5 to 0 eV": 0.99, "−0.3 to 0 eV": 0.87, "0 to 0.3 eV": 0.97, "0 to 1.5 eV": 1.17}, "shares_at_the_fermi_level_percent": {"Sc 3d": 66, "Co 3d": 13, "Pd 4d": 1, "the rest": 20}, "states_at_the_fermi_level_per_eV_per_atom_of_its_element": {"Sc 3d": 0.89, "Co 3d": 0.53, "Pd 4d": 0.11}}, "structure": {"cell": {"a": 8.649, "b": 8.873, "c": 8.953}, "sites": [["Sc", "8l", 0, 0.1911, 0.1743], ["Sc", "8m", 0.3044, 0, 0.2487], ["Sc", "8n", 0.3178, 0.2713, 0], ["Co", "4e", 0.1567, 0, 0], ["Co", "4i", 0, 0, 0.3813], ["Pd", "2b", 0, 0.5, 0.5], ["Pd", "2d", 0.5, 0, 0.5]], "relaxed_in": "r²SCAN", "starting_structure": "a calculated one from the Alexandria database"}, "ground_state": {"method": "r²SCAN", "program": "our DFT code", "energy_above_hull_meV_per_atom": 39, "magnetic_order": "antiferromagnetic"}, "notes_on_the_results": {"notes": ["Within 1.5 eV of the Fermi level the density of states, per eV and atom and averaged over about 0.1 eV, is highest (1.78) at +1.35 eV. Within 1.5 eV of the Fermi level it is lowest (0.77) at +0.70 eV.", "The remaining notes are on the crystal's structure and ground state.", "DFT often gives a metal weak moments that the real one lacks, so this one's may not be real."]}, "run_times": {"this_property": ["Our DFT code, r²SCAN single point with density of states, 2 runs (36 atoms, 4×4×4 k-mesh, 8×8×8 k-mesh for the density of states, spin-polarised): 7.3 to 12 min each on 16 vCPUs (AMD EPYC)."]}}